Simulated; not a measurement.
{"material": "amorphous SiO₂/largely crystalline HfO₂ with an oxide layer of 50% La and 50% Lu", "family": "dipole layers between amorphous silica and largely crystalline hafnia", "design": {"dopant": "La", "codopant": "Lu", "share": 50}, "added_cations_1e14_per_cm2": {"La": 3.63, "Lu": 3.63}, "method": "Learned potentials made this structure. NEP89 quenched the two films, and PET-MAD relaxed them, and then, with every mass set to 25 u, melted the middle of the stack at 5000 K, held it at 3200 K for 4.5 ps, cooled it to 1400 K in 9 ps and then to 100 K, and relaxed it. r²SCAN at 500 eV (PAW, Γ point, dipole correction) then relaxed it for up to 12 steps, towards 0.12 eV/Å. Atoms tagged 0 stayed where the potentials put them, and those tagged 2 moved as one body. The undoped stacks' and crystalline oxides' values were calculated beforehand in the DFT code, with the same PAW files. A threshold shift is the vacuum step of a blank, which is the same stack with a layer of HfO₂, less this stack's.", "check_against_measurements": "This method missed its check: for six elements, differences between mean shifts were 0.32 V off, where 0.25 was allowed and predicting no change gives 0.44. That supports a large change's direction, and not its size. The other quantities are unchecked. No measured shift was compared for Lu.", "limits": "There is no silicon channel, gate metal or fixed charge, and the layer was put at the interface by hand. The potentials have no explicit long-range electrostatics. PET-MAD's energies favour large dipoles more than r²SCAN's do, so it probably exaggerates differences between layers. The slab's free faces can set its gap. The melt's height is fixed by an assumed volume for each oxide, which the added thickness mostly repeats.", "note": "This is one small glass. Its step scatters from glass to glass by 0.6 to 1.2 V, depending on the layer, so only the mean of many is a prediction. A state's shares are as the DFT code divides it among the atoms, and another division would give other shares.", "zero_of_the_shifts": "The blank only adds HfO₂ to HfO₂, which should shift nothing, yet its vacuum step lies 0.26 ± 0.05 V from that of the stack with no layer, for an unknown cause. So the zero of these shifts is unsure by about that much, and those from the blank were mostly more negative than the measured ones.", "threshold_shift_of_all_cells_V": {"mean": -0.413, "standard_error": 0.068, "cells": 128, "mean_from_the_stack_with_no_layer": -0.148}, "r2SCAN": {"vacuum_step_hafnia_less_silica_eV": -1.426, "slab_gap_eV": 4.18, "highest_filled_state_shares": {"Si": 0.0, "O": 0.9, "Hf": 0.01, "Lu": 0.04, "La": 0.04}, "lowest_empty_state_shares": {"Si": 0.14, "O": 0.54, "Hf": 0.21, "Lu": 0.02, "La": 0.09}, "threshold_shift_V": -0.047, "largest_force_left_eV_per_angstrom": 0.187, "dopants": {"La": {"effective_coordination_number": 4.61, "oxygen_bond_angstrom": 2.345, "share_of_its_oxygens_on_Si": 0.44, "share_of_its_oxygens_on_Hf": 0.5}, "Lu": {"effective_coordination_number": 5.22, "oxygen_bond_angstrom": 2.222, "share_of_its_oxygens_on_Si": 0.53, "share_of_its_oxygens_on_Hf": 0.47}}, "Si_O_Si_bridges": 38, "oxygens_on_one_Si": 19, "O_O_bonds": 0}, "structure_from_the_learned_potentials": {"cell_angstrom": [10.5, 10.5, 29.0], "elements": "Si Si O O O O O Si O O Si O O O Si O O O Si O O Si Si O O O O Si O O O O Si O Si O Si O Si O O O O O Si O Si Si Si O O Si Si O O O O O O Si O O O O O Si O Si Si O Si O O O O Hf O Hf Hf Hf O O O O O O Hf Hf Hf O O O Hf Hf Hf O O O O O Hf O O O O Hf Hf O O Hf O Hf O O O Hf Hf O O O Hf Hf O O Hf O Hf Hf O Hf O Hf O O O O O O O O O O O O O Lu La Lu O O O La O Lu O O O O O O O La Lu La", "tags": "00011101010000001100100100011011000111101101111110000000010110110001011022212212211211211212211211212222111122221212121212111122212211111111222211111111111111111111", "positions_angstrom": [[7.484, 8.54, 6.096], [7.099, 0.85, 6.084], [1.597, 6.34, 5.754], [7.582, 0.98, 15.359], [5.401, 3.96, 11.95], [10.228, 8.716, 11.258], [4.735, 9.194, 8.762], [3.732, 0.694, 16.397], [6.748, 2.186, 5.218], [0.27, 2.303, 15.074], [2.865, 2.581, 6.221], [6.34, 3.605, 7.329], [8.898, 7.745, 6.143], [1.711, 3.65, 5.784], [1.023, 4.974, 6.395], [5.766, 0.5, 6.984], [0.498, 4.812, 12.728], [2.832, 2.601, 13.139], [5.43, 6.338, 5.859], [4.28, 2.982, 5.581], [8.505, 0.297, 11.474], [6.027, 9.98, 8.235], [9.657, 0.68, 7.915], [7.957, 6.378, 16.362], [5.428, 6.012, 7.474], [2.886, 7.628, 7.71], [1.308, 4.886, 7.997], [3.011, 7.124, 10.912], [2.822, 8.631, 10.198], [9.919, 5.189, 6.203], [6.616, 0.318, 9.448], [10.077, 5.318, 10.155], [6.574, 5.019, 8.111], [10.076, 2.051, 8.709], [5.82, 3.424, 5.788], [1.718, 2.796, 10.172], [9.685, 10.086, 10.693], [4.912, 0.895, 15.359], [9.907, 4.622, 11.613], [6.456, 7.503, 5.43], [3.932, 1.532, 10.284], [9.682, 3.044, 11.146], [7.07, 8.876, 7.644], [6.284, 9.19, 14.959], [5.036, 4.843, 10.642], [6.418, 4.835, 9.711], [8.1, 6.209, 13.336], [6.326, 0.308, 14.661], [4.715, 4.488, 16.192], [3.097, 2.569, 7.82], [2.08, 8.963, 5.624], [1.762, 10.338, 6.455], [2.645, 7.499, 6.106], [8.332, 1.097, 7.104], [2.472, 10.2, 7.898], [7.482, 9.965, 5.284], [10.321, 6.966, 8.154], [0.479, 0.748, 10.851], [4.007, 6.961, 5.416], [0.674, 5.919, 9.11], [2.699, 1.948, 16.252], [2.395, 1.121, 5.7], [9.502, 10.058, 9.062], [3.941, 4.11, 9.7], [0.201, 0.15, 6.784], [9.241, 6.435, 7.033], [7.943, 5.784, 7.724], [0.2, 2.226, 10.174], [3.154, 8.936, 8.632], [4.091, 4.103, 17.693], [3.232, 2.704, 9.421], [5.884, 4.93, 5.132], [5.538, 4.258, 21.852], [5.541, 7.758, 21.845], [8.066, 0.764, 22.046], [0.073, 7.78, 19.757], [8.063, 7.763, 22.043], [4.282, 0.758, 23.429], [5.408, 0.827, 19.733], [9.532, 4.26, 23.441], [2.812, 7.755, 22.036], [4.465, 6.365, 10.782], [5.936, 3.575, 15.663], [0.291, 0.771, 21.848], [9.524, 2.648, 19.308], [1.413, 6.072, 20.159], [4.283, 4.256, 23.434], [2.627, 2.512, 18.398], [2.663, 9.46, 18.511], [5.572, 2.51, 23.809], [2.767, 9.896, 16.283], [0.288, 4.258, 21.858], [9.532, 7.761, 23.43], [7.769, 6.156, 18.438], [0.205, 4.186, 19.777], [3.132, 2.504, 23.864], [1.418, 9.413, 20.157], [4.258, 5.891, 19.743], [0.324, 9.513, 23.792], [6.884, 4.369, 18.244], [1.7, 9.509, 22.325], [0.29, 7.757, 21.847], [2.816, 0.761, 22.039], [3.133, 9.506, 23.85], [1.455, 4.143, 18.199], [7.981, 9.571, 18.652], [5.452, 4.184, 19.681], [9.096, 7.886, 18.27], [8.382, 6.016, 23.863], [9.535, 0.762, 23.432], [5.543, 0.768, 21.85], [1.696, 2.508, 22.338], [1.168, 5.76, 15.677], [5.572, 9.509, 23.797], [1.466, 2.48, 20.203], [6.948, 6.011, 22.334], [10.461, 0.836, 19.646], [8.063, 4.261, 22.055], [9.48, 5.743, 19.379], [3.134, 6.011, 23.86], [5.19, 7.785, 19.697], [6.951, 9.513, 22.333], [6.61, 2.491, 20.249], [6.54, 7.902, 18.01], [6.351, 7.341, 15.751], [4.953, 6.108, 16.321], [4.281, 7.756, 23.424], [1.696, 6.005, 22.337], [8.385, 9.512, 23.861], [1.108, 0.552, 15.266], [0.322, 6.013, 23.809], [6.948, 2.512, 22.34], [4.144, 2.558, 19.739], [4.068, 0.71, 17.993], [9.391, 9.577, 20.119], [3.614, 4.306, 15.013], [4.138, 9.603, 19.948], [6.719, 6.177, 20.171], [6.655, 9.485, 20.21], [6.655, 6.416, 13.902], [8.384, 2.511, 23.868], [5.572, 6.01, 23.801], [0.324, 2.508, 23.811], [2.812, 4.257, 22.052], [2.674, 7.292, 12.445], [2.696, 6.032, 18.259], [10.262, 7.306, 16.197], [2.478, 1.099, 11.842], [8.406, 5.105, 12.226], [3.839, 7.87, 18.164], [1.466, 0.772, 18.292], [0.812, 8.275, 13.137], [1.89, 6.32, 10.058], [1.501, 3.992, 14.477], [1.278, 7.845, 18.114], [0.07, 9.386, 15.253], [1.8, 10.47, 13.501], [9.262, 7.103, 13.846], [6.001, 1.012, 13.189], [9.3, 0.413, 17.955], [6.686, 0.63, 18.189], [7.993, 2.269, 17.137], [4.804, 2.968, 13.786], [6.82, 1.689, 11.059]]}, "structure_after_r2SCAN": {"cell_angstrom": [10.5, 10.5, 29.0], "elements": "Si Si O O O O O Si O O Si O O O Si O O O Si O O Si Si O O O O Si O O O O Si O Si O Si O Si O O O O O Si O Si Si Si O O Si Si O O O O O O Si O O O O O Si O Si Si O Si O O O O Hf O Hf Hf Hf O O O O O O Hf Hf Hf O O O Hf Hf Hf O O O O O Hf O O O O Hf Hf O O Hf O Hf O O O Hf Hf O O O Hf Hf O O Hf O Hf Hf O Hf O Hf O O O O O O O O O O O O O Lu La Lu O O O La O Lu O O O O O O O La Lu La", "tags": "00011101010000001100100100011011000111101101111110000000010110110001011022212212211211211212211211212222111122221212121212111122212211111111222211111111111111111111", "positions_angstrom": [[7.484, 8.54, 6.096], [7.099, 0.85, 6.084], [1.597, 6.34, 5.754], [7.131, 0.98, 14.847], [5.315, 3.957, 11.865], [10.253, 8.707, 11.2], [4.735, 9.194, 8.762], [3.273, 0.708, 16.041], [6.748, 2.186, 5.218], [-0.305, 2.285, 15.108], [2.865, 2.581, 6.221], [6.34, 3.605, 7.329], [8.898, 7.745, 6.143], [1.711, 3.65, 5.784], [1.023, 4.974, 6.395], [5.766, 0.5, 6.984], [0.28, 4.809, 12.77], [2.502, 2.509, 12.976], [5.43, 6.338, 5.859], [4.28, 2.982, 5.581], [8.527, 0.293, 11.492], [6.027, 9.98, 8.235], [9.657, 0.68, 7.915], [7.478, 6.303, 15.986], [5.428, 6.012, 7.474], [2.886, 7.628, 7.71], [1.308, 4.886, 7.997], [2.969, 7.173, 10.93], [2.802, 8.671, 10.198], [9.919, 5.189, 6.203], [6.635, 0.327, 9.427], [10.052, 5.287, 10.131], [6.574, 5.019, 8.111], [10.076, 2.051, 8.709], [5.82, 3.424, 5.788], [1.66, 2.903, 10.104], [9.694, 10.088, 10.675], [4.508, 0.909, 15.077], [9.782, 4.586, 11.565], [6.456, 7.503, 5.43], [3.839, 1.547, 10.28], [9.642, 2.999, 11.134], [7.07, 8.876, 7.644], [5.791, 9.147, 14.647], [4.974, 4.875, 10.58], [6.384, 4.871, 9.704], [7.811, 6.188, 13.064], [5.841, 0.235, 14.309], [4.394, 4.416, 15.924], [3.097, 2.569, 7.82], [2.08, 8.963, 5.624], [1.762, 10.338, 6.455], [2.645, 7.499, 6.106], [8.332, 1.097, 7.104], [2.472, 10.2, 7.898], [7.482, 9.965, 5.284], [10.321, 6.966, 8.154], [0.5, 0.736, 10.782], [4.007, 6.961, 5.416], [0.663, 5.913, 9.111], [2.239, 1.957, 15.875], [2.395, 1.121, 5.7], [9.47, 10.057, 9.052], [3.895, 4.148, 9.637], [0.201, 0.15, 6.784], [9.241, 6.435, 7.033], [7.943, 5.784, 7.724], [0.209, 2.236, 10.165], [3.154, 8.936, 8.632], [3.707, 3.956, 17.358], [3.171, 2.731, 9.422], [5.884, 4.93, 5.132], [4.986, 4.254, 21.448], [4.989, 7.755, 21.441], [7.514, 0.761, 21.642], [-0.406, 7.782, 19.361], [7.511, 7.759, 21.639], [3.73, 0.754, 23.025], [4.934, 0.819, 19.338], [8.98, 4.257, 23.037], [2.26, 7.752, 21.632], [4.408, 6.391, 10.779], [5.636, 3.549, 15.367], [-0.261, 0.768, 21.444], [9.05, 2.634, 18.87], [0.845, 6.069, 19.786], [3.731, 4.253, 23.031], [2.167, 2.468, 18.066], [2.192, 9.44, 18.125], [5.02, 2.507, 23.405], [2.358, 9.877, 15.958], [-0.265, 4.255, 21.454], [8.98, 7.758, 23.026], [7.251, 6.105, 18.05], [-0.252, 4.173, 19.364], [2.58, 2.5, 23.46], [0.884, 9.444, 19.742], [3.779, 5.884, 19.263], [-0.229, 9.509, 23.388], [6.384, 4.326, 17.871], [1.148, 9.505, 21.921], [-0.262, 7.754, 21.444], [2.264, 0.758, 21.635], [2.581, 9.503, 23.446], [1.056, 4.108, 17.854], [7.476, 9.565, 18.237], [4.916, 4.159, 19.283], [8.594, 7.865, 17.918], [7.83, 6.013, 23.459], [8.983, 0.759, 23.029], [4.99, 0.765, 21.446], [1.144, 2.505, 21.934], [1.04, 5.728, 15.677], [5.019, 9.506, 23.393], [0.95, 2.401, 19.794], [6.396, 6.007, 21.93], [9.952, 0.816, 19.21], [7.511, 4.258, 21.651], [9.037, 5.633, 18.736], [2.581, 6.008, 23.457], [4.684, 7.762, 19.276], [6.398, 9.509, 21.929], [6.102, 2.474, 19.853], [6.057, 7.893, 17.582], [5.877, 7.293, 15.394], [4.538, 6.04, 16.075], [3.728, 7.752, 23.02], [1.143, 6.002, 21.933], [7.832, 9.508, 23.457], [0.509, 0.49, 15.279], [-0.23, 6.01, 23.405], [6.396, 2.509, 21.936], [3.625, 2.523, 19.447], [3.575, 0.747, 17.646], [8.86, 9.605, 19.715], [3.316, 4.263, 14.73], [3.626, 9.58, 19.558], [6.235, 6.188, 19.78], [6.141, 9.479, 19.794], [6.339, 6.446, 13.528], [7.832, 2.507, 23.464], [5.019, 6.006, 23.397], [-0.228, 2.504, 23.408], [2.26, 4.254, 21.648], [2.661, 7.424, 12.461], [2.215, 6.03, 17.635], [9.79, 7.107, 15.955], [2.456, 0.832, 11.855], [8.227, 5.021, 12.06], [3.369, 7.888, 17.721], [0.93, 0.74, 17.768], [0.673, 8.215, 13.146], [1.834, 6.357, 10.103], [1.213, 3.796, 14.439], [0.808, 7.837, 17.743], [-0.37, 9.231, 15.191], [1.314, 10.5, 13.504], [8.976, 7.069, 13.594], [5.398, 0.832, 12.828], [8.828, 0.378, 17.499], [6.213, 0.644, 17.78], [7.587, 2.282, 16.682], [4.491, 2.929, 13.522], [6.804, 1.648, 11.057]]}, "run_times": ["melt and quench of 2 cells with the learned potential PET-MAD, 64 runs (164 atoms): 2,017 to 5,329 s each on 4 vCPUs (AMD EPYC, Intel Xeon).", "r²SCAN relaxation, 128 runs (164 atoms): 129 to 757 s each on 16 vCPUs (AMD EPYC, Intel Xeon).", "HSE06 single point, 4 runs (164 atoms): 446 to 732 s each on 16 vCPUs (AMD EPYC, Intel Xeon)."]}